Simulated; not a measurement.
{"fragment": "AlCl3", "formula": "AlCl3", "face": "Mo(321)", "about": "Part of a network of reactions for the thermal atomic layer deposition of Mo on itself. The slab was cut from the crystal at rev-vdW-DF2's lattice (a = 3.149 Å), and is 8.2 Å thick, with its lowest 45% of atoms held. It has narrow (110) terraces, between close-packed steps. In rev-vdW-DF2's tests of this slab with Cl, CO and an adatom, a finer k-mesh than the energies' moved an energy of adsorption by up to 0.02 eV (0.9%), a wider cell (where the site was the same) by 0.010 eV (0.5%), and more held layers by 0.007 eV (0.4%), where the percentages are of those energies' mean size.", "method": "Plane-wave PAW DFT. rev-vdW-DF2 made the structures and vibrations, from starts that learned potentials proposed, and r²SCAN+rVV10, optB88-vdW and RPBE are single points on those structures. optB88-vdW is close kin to rev-vdW-DF2, so their agreement shows little, and RPBE has no dispersion, so it binds large fragments too weakly. A star marks what is adsorbed. Each fragment is alone in its cell on a clean face, where a film that grows is crowded and rough. Energies are electronic, with no zero-point energy unless they say so. The slab is Mo66, with its lowest 30 atoms held, in a cell of 1.11 nm² by 22.5 Å, with a dipole correction. Its k-mesh is 2×2 shifted for structures and 3×3 for energies, which are extrapolated from a Gaussian smearing of 0.2 eV. Each energy had a search for lower electronic states. rev-vdW-DF2's also tested for a magnet, and the other methods have spin only where it found one. Free molecules and solids were relaxed in rev-vdW-DF2 too, in cells and meshes of their own, and each method has one cutoff for them and the slab. Atoms count as bonded within 1.22 times the sum of their covalent radii plus 0.1 Å, and hollows of different stacking aren't told apart. Wavenumbers are with the slab held still, so by the reduced mass the stretch of a bond to one of its atoms is too low, by up to about half where that atom is much the lighter.", "search": "The learned potential PET-MAD relaxed 112 starts, which were made by bringing the free molecule down onto the face, and as that could put its centre on the slab, 48 more that were docked. It then tried 64 changes to the lowest. Another learned potential relaxed 144 more starts. DFT relaxed 2 of the proposed structures.", "known_errors": ["Against 9 binding energies of H, O and small molecules on Ru, Rh and Ir, derived from measurements, the mean absolute error was 0.33 eV (29% of the mean size) in rev-vdW-DF2, 0.49 (43%) in r²SCAN+rVV10, 0.33 (29%) in optB88-vdW and 0.29 (25%) in RPBE. In rev-vdW-DF2, all of them were too strong. RPBE's error is mostly that of NH₃ and two alkanes, which it binds too weakly or not at all. In rev-vdW-DF2, 7 differences between them of over 0.2 eV (0.61 on average) were 25% off, and 100% had the right sign. So rev-vdW-DF2 missed our pass mark (0.2 eV and 25%, with differences under 50% off and 85% right in sign). Trends between faces are barely tested. No measured case had a halogen, a precursor or a large ligand, or was on Mo or a compound.", "In all 26 whole reactions that were checked against tabulated enthalpies (of metal halides, carbonyls and RuO₄), all four methods put the way from the gaseous precursor to the film too far uphill, by a mean 1.6 to 1.9 eV a molecule (47% to 57% of the mean size). Their spread doesn't show this error, and how it's shared among the steps is unknown.", "A random 75 early fragments were searched again, about three times as hard and from another seed. In rev-vdW-DF2 that found a state over 0.1 eV lower (3% of a mean formation energy) in 6 of them, by at most 0.8 eV. The larger ones among them had had about 50 to 65 starts on PET-MAD, where later ones have 112."], "first_starts_that_became_something_else_on_PET-MAD": {"AlCl* + 2 Cl*": 56, "AlCl2* + Cl*": 45}, "adsorption_energy_eV": {"reaction": "AlCl3(g) → AlCl3*", "rev-vdW-DF2": -3.52, "r²SCAN+rVV10": -3.89, "optB88-vdW": -3.44, "RPBE": -2.23, "range": "1.66 eV, 51% of their mean size (0.45 eV without RPBE)", "signs": "agree"}, "formation_energy_eV": {"reaction": "Al(solid) + 3 HCl(g) → AlCl3* + 1.5 H2(g)", "rev-vdW-DF2": -6.53, "r²SCAN+rVV10": -7.01, "optB88-vdW": -6.72, "RPBE": -5.12, "range": "1.89 eV, 30% of their mean size (0.48 eV without RPBE)", "signs": "agree"}, "desorption": {"about": "Whole, by detailed balance with an ideal gas, assuming that every collision sticks with no barrier, on 15 sites a nm². It may react sooner. The adsorbate's atoms vibrate harmonically on a rigid slab, with imaginary modes and those under 50 cm⁻¹ raised to that, which understates the entropy of what is loosely bound.", "°C": [200, 300, 400], "rev-vdW-DF2_zero_point_change_on_adsorbing_eV": 0.01, "free_energy_of_adsorption_at_10_Pa_eV": {"rev-vdW-DF2": [-2.24, -1.99, -1.73], "r²SCAN+rVV10": [-2.6, -2.35, -2.1], "optB88-vdW": [-2.16, -1.9, -1.65], "RPBE": [-0.95, -0.7, -0.45]}, "log10_rate_constant_per_s": {"rev-vdW-DF2": [-20.0, -13.7, -9.2], "r²SCAN+rVV10": [-23.9, -16.9, -11.9], "optB88-vdW": [-19.1, -12.9, -8.6], "RPBE": [-6.3, -2.3, 0.4], "range": [17.6, 14.6, 12.3], "range_without_RPBE": [4.8, 4.0, 3.3]}}, "in_rev-vdW-DF2": {"bonded": "Al to 5 Mo; Cl to 1 Mo (×2); Cl to 2 Mo", "bonds_to_the_slab_Å": {"Al1–Mo(s)": [2.59, 2.82, 2.85, 3.06, 3.08], "Cl2–Mo(s)": [2.66], "Cl3–Mo(s)": [2.6, 2.63], "Cl4–Mo(s)": [2.67]}, "own_bonds_Å": {"Al1–Cl2": 2.28, "Al1–Cl3": 2.39, "Al1–Cl4": 2.25}, "bader_charge_e": -0.59, "bader_charges_e": {"Al1": 1.67, "Cl2": -0.76, "Cl3": -0.73, "Cl4": -0.76}, "work_function_eV": {"clean": 4.45, "with_it": 4.54}, "d_band_centre_of_the_bonded_atoms_when_clean_eV": -0.19, "largest_move_of_a_slab_atom_Å": 0.1, "wavenumbers_cm-1": "60 77 80 114 123 133 148 175 203 310 326 381", "structure_Å": "Al1 0.00 0.00 0.98; Cl2 -0.47 2.04 1.89; Cl3 -1.37 -1.53 2.21; Cl4 2.04 -0.24 1.90; Mo(s) -0.80 -0.13 -1.48; Mo(s) 2.24 0.42 -0.68; Mo(s) 0.17 2.31 -0.68; Mo(s) -2.77 -0.90 0.07; Mo(s) -0.76 -2.84 0.05"}, "doubts": ["Some of these results are doubtful; see the notes after them."], "notes_on_the_results": {"doubts": ["In DFT 1 of its 2 starts didn't stay whole, and the lowest of those became AlCl2* + Cl*, so this minimum may be a high and short-lived one, whose energy is no guide to how strongly the face binds it."]}, "run_times": ["a search for a fragment's poses with the learned potential PET-MAD (70 atoms): 873 s on 16 vCPUs (Intel Xeon).", "relaxations with a learned potential, and not DFT (70 atoms): 26 s on one shared H100.", "rev-vdW-DF2 relaxation of a slab, 3 runs (66 to 70 atoms): 29 to 145 s each on 16 vCPUs (AMD EPYC).", "rev-vdW-DF2 single point on a slab, with a search for lower electronic states, 3 runs (66 to 70 atoms): 15 to 300 s each on 16 vCPUs (AMD EPYC).", "r²SCAN+rVV10 single point on a slab, with a search for lower electronic states, 2 runs (66 to 70 atoms): 109 to 136 s each on 16 vCPUs (AMD EPYC).", "optB88-vdW single point on a slab, with a search for lower electronic states, 2 runs (66 to 70 atoms): 31 to 60 s each on 16 vCPUs (AMD EPYC).", "RPBE single point on a slab, with a search for lower electronic states, 2 runs (66 to 70 atoms): 29 to 44 s each on 16 vCPUs (AMD EPYC).", "rev-vdW-DF2 force constants of an adsorbate by finite differences in the DFT code (70 atoms): 394 s on 16 vCPUs (AMD EPYC)."]}